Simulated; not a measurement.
{"formula": "TiSnO4", "space_group": "I4_1md", "property": "Bader charges", "method": {"name": "r²SCAN, with Bader's analysis of the density", "program": "our DFT code", "known_error": "In our tests on over 100 crystals, our DFT code's and VASP's mean charges of an element differed by 0.01 e in the median, and by about 0.3 e at most, in perchlorates, where our DFT code's match a calculation with all the electrons."}, "notes": ["A Bader charge is not an oxidation state: in a salt it's usually smaller, and in an alloy it also counts how the atoms share the space.", "Our own script averages the atoms' charges, and gives any maximum of the density on a bond between two like atoms of a non-metal or metalloid to those atoms.", "The values leave out spin–orbit coupling.", "The remaining notes are on the crystal's structure and ground state.", "The gap in r²SCAN is typically 20 to 30% too narrow, by our tests."], "values": {"mean_charges_e": {"Ti": 2.4, "Sn": 2.63, "O": -1.26}, "mean_basin_volumes_Å3": {"Ti": 6.9, "Sn": 9.8, "O": 12.7}}, "structure": {"cell": {"a": 6.618, "c": 6.177}, "sites": [["Ti", "4a", 0, 0, 0], ["Sn", "4a", 0, 0, 0.4978], ["O", "8b", 0, 0.1932, 0.7589], ["O", "8b", 0, 0.1965, 0.2363]], "relaxed_in": "r²SCAN", "starting_structure": "a calculated one from the Alexandria database"}, "ground_state": {"method": "r²SCAN", "program": "our DFT code", "energy_above_hull_meV_per_atom": 49, "magnetic_order": "none"}, "notes_on_the_results": {"notes": ["The remaining notes are on the crystal's structure and ground state.", "Another structure of this formula, one from the Materials Project in space group Cmmm, lies 24 meV per atom below the crystal."]}, "run_times": {"this_property": ["Our DFT code, r²SCAN single point with Bader charges (12 atoms, 256 k-points): 12 s on 4 vCPUs (AMD EPYC)."]}}